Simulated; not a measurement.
{"formula": "Hf2NbZn", "space_group": "P4/mmm", "property": "Bader charges", "method": {"name": "r²SCAN, with Bader's analysis of the density", "program": "our DFT code", "known_error": "In our tests on over 100 crystals, our DFT code's and VASP's mean charges of an element differed by 0.01 e in the median, and by about 0.3 e at most, in perchlorates, where our DFT code's match a calculation with all the electrons."}, "notes": ["A Bader charge is not an oxidation state: in a salt it's usually smaller, and in an alloy it also counts how the atoms share the space.", "Our own script averages the atoms' charges, and gives any maximum of the density on a bond between two like atoms of a non-metal or metalloid to those atoms.", "Electrons between the atoms, as in an electride, count as an atom's unless the density has a maximum there.", "The values leave out spin–orbit coupling."], "values": {"mean_charges_e": {"Hf": 0.82, "Nb": -0.61, "Zn": -1.03}, "mean_basin_volumes_Å3": {"Hf": 17.4, "Nb": 21.3, "Zn": 19.8}}, "structure": {"cell": {"a": 3.403, "c": 6.548}, "sites": [["Hf", "2g", 0, 0, 0.2505], ["Nb", "1c", 0.5, 0.5, 0], ["Zn", "1d", 0.5, 0.5, 0.5]], "relaxed_in": "r²SCAN", "starting_structure": "a calculated one from the Alexandria database"}, "ground_state": {"method": "r²SCAN", "program": "our DFT code", "energy_above_hull_meV_per_atom": 70, "magnetic_order": "none"}, "run_times": {"this_property": ["Our DFT code, r²SCAN single point with Bader charges (4 atoms, 2,744 k-points): 17 s on 4 vCPUs (AMD EPYC)."]}}